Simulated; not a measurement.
{"formula": "AlTe", "space_group": "P6_3/mmc", "property": "Seebeck coefficient against doping and temperature", "of": {"carriers": "electrons"}, "method": {"name": "Boltzmann equation at a constant relaxation time, on r²SCAN's bands with spin–orbit coupling and without rVV10", "program": "The DFT code and BoltzTraP2 26.3.1", "known_error": "In our only tests with gaps over 1 eV in r²SCAN, on three oxides and TiCoSb, whose gaps reach 2.2 eV, it fell short of all 14 measured coefficients, typically by a third. Our checks add no k-points between the lines that a note describes, so a value can occasionally be off by several times what they show, above all where many bands cross near an edge, as in a supercell."}, "notes": ["Each mass is that of one parabolic band with as many electrons and the same conductivity or Seebeck coefficient. Those are of the electrons alone, and count the undoped crystal's own among them.", "The values without an axis are for grains of all orientations side by side.", "While one sign of carrier conducts, the coefficient depends on how the relaxation time changes with energy, and not on its length. The second set of values has scattering in proportion to the density of states, which in doped crystals missed measurements by more, nearly always falling short, and sometimes had the wrong sign.", "The highest power factor is sought among the dopings of 10¹⁷ to 10²¹ per cm³ that give the coefficient the carriers' own sign, and leave the Fermi level within 0.5 eV of the gap.", "Doping only moves the Fermi level in the static crystal's bands, which is crude at 10²¹ per cm³. Phonon drag and polarons are left out, and whether the crystal can be so doped or so heated isn't calculated.", "The remaining notes are on the crystal's structure and ground state.", "Without spin–orbit coupling, a narrow gap in r²SCAN+rVV10 of a compound of Sb, Te, Hg or Tl can be too wide as well as too narrow."], "caution": "Some of these results are doubtful; see the notes after them.", "values": {"net_doping_per_cm3": [1e+18, 1e+19, 1e+20, 1e+21], "seebeck_coefficient_microvolt_per_K": {"300 K": [-537, -344, -172, -42], "600 K": [-639, -441, -248, -83], "900 K": [-660, -490, -295, -117]}, "seebeck_coefficient_with_scattering_by_density_of_states_microvolt_per_K": {"300 K": [-434, -243, -107, -20], "600 K": [-563, -367, -188, -43], "900 K": [-532, -426, -236, -67]}, "seebeck_coefficient_by_axis_microvolt_per_K": {"a": {"300 K": [-540, -346, -174, -44], "600 K": [-643, -445, -252, -86], "900 K": [-682, -495, -299, -120]}, "c": {"300 K": [-530, -336, -165, null], "600 K": [-626, -428, -235, null], "900 K": [-585, -474, -279, null]}}, "conductivity_over_relaxation_time_1e18_per_ohm_m_s": {"300 K": [0.061, 0.61, 6.2, 56], "600 K": [0.06, 0.6, 6.0, 53], "900 K": [0.058, 0.56, 5.6, 49]}, "conductivity_over_relaxation_time_by_axis_1e18_per_ohm_m_s": {"a": {"300 K": [0.068, 0.68, 6.9, 67], "600 K": [0.069, 0.69, 6.9, 64], "900 K": [0.067, 0.66, 6.5, 59]}, "c": {"300 K": [0.047, 0.47, 4.6, null], "600 K": [0.043, 0.43, 4.2, null], "900 K": [0.04, 0.37, 3.7, null]}}, "undoped_seebeck_coefficient_microvolt_per_K": {"600 K": -28, "900 K": -41}, "undoped_seebeck_coefficient_with_scattering_by_density_of_states_microvolt_per_K": {"600 K": 549, "900 K": 387}, "undoped_seebeck_coefficient_by_axis_microvolt_per_K": {"a": {"600 K": -600, "900 K": -439}, "c": {"600 K": 536, "900 K": 383}}, "undoped_conductivity_over_relaxation_time_1e18_per_ohm_m_s": {"600 K": 0.00027, "900 K": 0.015}, "undoped_conductivity_over_relaxation_time_by_axis_1e18_per_ohm_m_s": {"a": {"600 K": 0.0002, "900 K": 0.012}, "c": {"600 K": 0.0004, "900 K": 0.022}}, "undoped_carriers_of_each_sign_per_cm3": {"600 K": 2100000000000000.0, "900 K": 1.3e+17}, "fermi_level_above_the_conduction_band_bottom_eV": {"300 K": [-0.08, -0.02, 0.06, 0.24], "600 K": [-0.24, -0.12, 0.01, 0.23], "900 K": [-0.41, -0.23, -0.05, 0.21]}, "conductivity_mass_in_electron_masses": {"300 K": [0.46, 0.46, 0.46, 0.51], "600 K": [0.47, 0.47, 0.47, 0.53], "900 K": [0.5, 0.5, 0.51, 0.57]}, "seebeck_mass_in_electron_masses": {"300 K": [1.4, 1.4, 1.6, 1.4], "600 K": [1.5, 1.5, 1.6, 1.5], "900 K": [1.5, 1.5, 1.5, 1.5]}, "highest_power_factor_over_relaxation_time_1e10_W_per_m_K2_s": {"300 K": 20, "600 K": 46, "900 K": 73}, "doping_at_that_power_factor_per_cm3": {"300 K": 2e+20, "600 K": 3e+20, "900 K": 5e+20}, "seebeck_coefficient_at_that_power_factor_microvolt_per_K": {"300 K": -131, "600 K": -153, "900 K": -160}, "gap_of_these_bands_eV": 1.05}, "structure": {"cell": {"a": 4.08, "c": 17.404}, "sites": [["Al", "4f", "1/3", "2/3", 0.1764], ["Te", "4f", "1/3", "2/3", 0.6035]], "relaxed_in": "r²SCAN+rVV10", "starting_structure": "a calculated one, made by putting other elements into a structure from the Materials Project or the Crystallography Open Database and relaxing it with the learned potential PET-OMat"}, "ground_state": {"method": "r²SCAN+rVV10", "program": "dft", "energy_above_hull_meV_per_atom": 2, "magnetic_order": "none"}, "notes_on_the_results": {"notes": ["The undoped crystal's own electrons and holes change the coefficient by 10 μV/K or more up to 10¹⁸ per cm³ at 900 K, and the second set's often at heavier doping and lower temperature too. Those values hang on the gap, and on giving electrons and holes the same relaxation time. r²SCAN usually makes a gap too narrow. HSE06 gives these bands a gap of 1.38 eV.", "The bands have a gap of 1.05 eV, against a gap of 1.13 eV without spin–orbit coupling.", "The sums count the calculated bands' states within 1.2 eV of the band edges, with BoltzTraP2's limit on the Fermi function's argument (fd._FD_XMAX) set to 60. For the second set, our script finds the mean squared velocity at each energy in bins of 0.005 meV, on up to eight randomly shifted k-meshes.", "BoltzTraP2 interpolated the bands from 191 k-points that symmetry leaves distinct, and misses further points near the edges by about 1 meV. The crystal's lattice planes lie up to 17.4 Å apart, so each k-point near a band edge was put on a line of 12 across the zone, at right angles to those planes. As a check, the sums were repeated with lines of half as many, and with a Fourier series that is smoother from one line to the next, each time with other random shifts. That changes the given tables of Seebeck coefficients and conductivities by 5% or less, with a coefficient's size taken as at least 86 μV/K and at most 500. Any that it changes by over 5%, or doesn't give, is null, as is an axis's coefficient wherever its conductivity is. So is any mass or power factor that rests on one, or itself changes by over 10%, or whose best doping isn't settled.", "The undoped values hang on the gap, and the coefficient above all on the assumption that electrons and holes have the same relaxation time. At 600 and 900 K the two sets disagree even in its sign, so the bands alone don't settle it. At 600 K they hold only for a perfect crystal, since a real one's defects can outnumber so few carriers. At 300 K so few carriers cross the gap that they aren't given."]}, "run_times": {"this_property": ["r²SCAN single point, 2 runs (8 atoms): 7 s (72 k-points) and 9 s (243 k-points) on 4 vCPUs (AMD EPYC).", "r²SCAN single point with band energies, 3 runs (8 atoms, 72 k-points): from 7 s (bands at 8 k-points) to 11 s (bands at 47 k-points) on 4 vCPUs (AMD EPYC), summing to 26 s.", "r²SCAN+SOC single point with band energies, 3 runs (8 atoms, 72 k-points): from 8 s (bands at 24 k-points) to 18 s (bands at 81 k-points) on 16 vCPUs (AMD EPYC), summing to 34 s.", "r²SCAN+SOC single point with band energies (8 atoms, 72 k-points, bands at 119 k-points): 2.0 min on 4 vCPUs (Intel Xeon).", "BoltzTraP2, band interpolation and Boltzmann transport, 3 runs (8 atoms, 10 bands): from 11 s to 13 s (both of those: 191 irreducible k-points) on 4 vCPUs (AMD EPYC), summing to 36 s.", "Together these used 22 vCPU-minutes."]}}